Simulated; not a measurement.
{"formula": "Ni2Ge", "space_group": "Pnma", "property": "dilute substitutional solute", "of": {"solute": "V"}, "method": {"name": "r²SCAN supercell, relaxed in a fixed cell and corrected for its strain", "program": "dft", "known_error": "In pure non-magnetic metals, plain r²SCAN missed 22 measured heats of solution by 0.13 eV on average and up to 0.5, 32 changes of volume by 0.6 Å³ and up to 3.8, with transition metals' the worst, and 18 bindings with a vacancy by 0.07 eV and up to 0.2, and all three heats at saturation were 0.3 to 0.7 eV too high; no compound was checked."}, "notes": ["One atom of V took the place of one of Ni or Ge in a supercell of 72 atoms that repeats every 9.6 Å, and the atoms were relaxed in the fixed cell. Each of three unlike sites was calculated.", "An element's sites are numbered in the order in which the structure lists them."], "structure": {"cell": {"a": 5.096, "b": 3.788, "c": 7.183}, "sites": [["Ni", "4c", 0.0437, 0.25, 0.2072], ["Ni", "4c", 0.171, 0.25, 0.5604], ["Ge", "4c", 0.2124, 0.25, 0.8867]], "relaxed_in": "r²SCAN", "starting_structure": "a calculated one from the Materials Project"}, "values": {"replaces": "Ni", "site": ["Ni", "4c", 0.0437, 0.25, 0.2072], "heat_of_solution_from_its_element_eV": -0.03, "chemical_potential_of_the_replaced_atom_for_that_heat_from_its_element_eV": -0.19, "heat_of_solution_at_saturation_eV": 0.58, "change_of_volume_Å3_per_solute_atom": 4.7, "solute_moment_μB": 1.6}, "ground_state": {"method": "r²SCAN", "program": "dft", "energy_above_hull_meV_per_atom": 3, "magnetic_order": "none"}, "notes_on_the_results": {"notes": ["Its heat of solution on Ni1 is −0.03 eV, counted from bcc V (space group Im-3m). That is for the growth of the host that favours the solute most, with a chemical potential, counted from the element at 0 K, of −0.19 eV for Ni, in equilibrium with solid Ni₅Ge₃ from the Materials Project and solid Ni₃Ge from the Materials Project. The heat would be 0.26 eV on Ge and 0.41 eV on Ni2, in the growth that favours each. At saturation the heat on Ni1 is 0.58 eV, with chemical potentials, counted from the elements at 0 K, of −0.60 eV for V and −0.19 eV for Ni, in equilibrium with solid Ni₅Ge₃ from the Materials Project, solid Ni₃Ge from the Materials Project and solid VNiGe from the Materials Project. The higher the heat at saturation, the less dissolves.", "With the V on Ni1, relaxing moves the nearest atoms: 5 Ge by 0.08 Å outwards on average; 8 Ni by 0.01 Å outwards on average. The V ends 0.04 Å off the site, and as nearest neighbours has 5 Ge at 2.52 to 2.63 Å and 8 Ni at 2.60 to 2.78 Å. By the cell's stress and the host's bulk modulus, each atom of V would swell the crystal by 4.7 Å³, or 40% of a mean atom's volume. For the fixed cell's strain, 0.01 eV has been taken off its energy there. The V has a moment of 1.56 μB. A real solute's may fluctuate or be screened, which this calculation can't show, and its size and heat depend on it. The cell has a net moment of 2.17 μB, along the solute's. The host's largest moments, up to 0.11 μB, are on 1 Ni at 2.6 Å from the solute's site.", "On Ge the V would change the volume by −0.7 Å³, has next to no moment, and has 10 Ni at 2.37 to 2.71 Å. On Ni2 it would change the volume by +4.5 Å³, has a moment of 1.42 μB, and has 5 Ge at 2.44 to 2.75 Å and 8 Ni at 2.62 to 2.75 Å.", "No site between the atoms was calculated. Each cell was relaxed again after the V had been pushed 0.3 Å off its place, so that no symmetry could hold it. That gained no more than 0.02 eV. A lower form may still have been missed. Zero-point motion and the entropy of vibrations are left out."]}, "run_times": {"this_property": ["Choice of a supercell: 3 s on 16 vCPUs (AMD EPYC).", "r²SCAN single point (12 atoms, 1,080 k-points): 70 s on 16 vCPUs (AMD EPYC).", "r²SCAN single point, 8 runs: from 55 s (12 atoms, 1,080 k-points) to 20 min (72 atoms, 180 k-points, spin-polarised) on 16 vCPUs (AMD EPYC), summing to 58 min.", "r²SCAN relaxation in a fixed cell, 13 runs (72 atoms, 24 k-points): from 2.0 min (4 steps) to 14 min (spin-polarised, 6 steps) on 16 vCPUs, summing to 62 min.", "Together these used 32 vCPU-hours.", "Its runs, timed or not, include those on the perfect crystal, but not any shared ones behind its elements' energies and its competing phases."]}}